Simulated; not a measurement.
{"series": "Scattering at Al3Lu(111), with adsorbed oxygen", "what_changes": "its amount", "about": "These values are gathered from the members' own records, and the series may have further members that aren't given here. A pair of members is compared in the methods that have both. The methods disagree on it if two put it in opposite orders, each by more than any stated margin, and it's otherwise too close to tell if one is within that margin. Signs are counted likewise. A percentage is null where the mean size is within the margin. Agreement between methods doesn't show that they're right.", "quantities": [{"quantity": "drift_lost", "methods_and_checks": ["Plane-wave PAW DFT in the DFT code gave the probabilities with which the face reflects each Bloch state at the Fermi level of a half-infinite crystal into each other one. Boltzmann's equation then gave what that costs a current along the face, with the crystal's own band velocities and one mean free path for all states. Nothing is fitted. Structures were relaxed in r²SCAN (with rVV10 under a sheet), in cells about 1 nm wide, but for steps and ordered layers. A learned potential first relaxed any defects and roughness, and annealed or melted any cover that was laid at random, which may have ordered. All methods share those structures. Faces and their endings were chosen by their geometry, and not by their energies. drift_lost is 0 for a face that keeps every electron's velocity along it, and 1 for a diffuse one, and it passes 1 where electrons are turned back. One minus it is the specularity that gives a thick film the same resistivity under Fuchs' boundary condition on this crystal's own Fermi surface. That isn't the one that the free-electron formula would fit, nor the share that keeps its wavevector. The added resistivity times the thickness is for one such face on a film that is much thicker than the mean free path, and doesn't depend on that path. Both are means over the current's directions in the face, unless one is named. A point defect's cross-section is the rise in drift_lost over the flat bare face's, times the area for each defect. The atoms are frozen. Left out are roughness on scales beyond the cell, any conduction by surface states or by a covering layer itself, collisions while an electron lingers at the face, and a thin film's own quantised bands. This method missed its lab check. The main method differed from 14 measured rises in resistivity of thin single-crystal films, of 6 elemental metals, by a factor of 1.8 on average (all too low), with a guessed roughness or cover and the other face diffuse. In the one magnet it was over fourfold too low. It differed from 12 measured effects of covering or roughening a face by a factor of 2.0 on average, and on differences between one metal's covers did hardly better than predicting none. Nearly all of those measurements are from one laboratory. No compound has a firm check. Earlier calculations of scattering at faces missed too. For adsorbates in eight small cells, a cutoff of 570 eV, a thicker slab and a denser self-consistent mesh each moved drift_lost by at most 1.5%, four times the summed k-points by at most 3% (but one bare face's by 7%), and a deeper and finer relaxation by at most 6%. Cells 1.5 times as wide moved it by at most 3% for four rough faces and by +13% for an oxidised one, and raised four lone adsorbates' cross-sections by 0 to 23%. A smearing of 0.2 eV can itself change a face's reflections. Quantum wave packets, in tight-binding models fitted to DFT, were run on wide unrelaxed films 4 to 10 nm thick, with a lifetime of 15 fs. Their rise over the bulk's resistivity was the following multiple of this model's for the same finite film: 1.07 to 1.4 for rough Cu(111) and Cu(100), 1.4 to 1.6 for rough Rh(111), 1.6 to 2.4 for rough Mo(100), 0.8 to 0.9 for flat Cu(111), 1.2 to 1.3 for flat Rh(111), and 1.6 to 1.9 for flat Mo(100). On flat Cu(100) they gave a rise of 2 to 4%, where this model gives under 0.5%."], "members": [{"member": "flat and bare", "r²SCAN": 0.641, "PBEsol": 0.623, "LAK": 0.643}, {"member": "one adsorbed O in the cell", "note": "It has one in each 120 Å².", "r²SCAN": 0.743, "PBEsol": 0.712, "LAK": 0.745}, {"member": "about 8 O atoms on each nm², laid at random and annealed", "r²SCAN": 0.831, "PBEsol": 0.808, "LAK": 0.841}, {"member": "about 16 O atoms on each nm², laid at random and annealed"}]}]}